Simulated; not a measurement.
{"formula": "MnZr(AsO4)2", "space_group": "I-4m2", "property": "refractive index and optical absorption", "method": {"name": "r²SCAN+U by independent particles, moved to HSE06's gap, without excitons, local fields, phonons or spin–orbit coupling", "program": "dft", "known_error": "We have no test on magnets, and in our tests on 54 other crystals with direct gaps over 1.2 eV, it missed the refractive index measured below the gap by 3% on average."}, "notes": ["In a magnet one shift for all transitions is crude, and those within an ion's own shell, which colour many such crystals, are missing.", "The onsets share the error of HSE06's gap. We have no test on such salts of divalent manganese, and in our tests on ten ionic halides without moments, to which it gave 4 to 6 eV, HSE06 was 1.1 to 2.6 eV narrower than the measured band gap.", "The remaining notes are on the crystal's structure and ground state.", "In our tests on oxides of divalent Mn or Ni, the gap in r²SCAN with a U was mostly too narrow, by up to 1.8 eV.", "r²SCAN+U can choose the wrong magnetic order, or give one to a crystal that really has none."], "caution": "Some of these results are doubtful; see the notes after them.", "structure": {"cell": {"a": 6.79, "c": 6.148}, "sites": [["Mn", "2a", 0, 0, 0], ["Zr", "2c", 0, 0.5, 0.25], ["As", "2b", 0, 0, 0.5], ["As", "2d", 0, 0.5, 0.75], ["O", "8i", 0.191, 0, 0.6742], ["O", "8i", 0.3173, 0, 0.0628]], "relaxed_in": "r²SCAN+U (U = 1.7 eV on Mn)", "starting_structure": "a calculated one from the Alexandria database"}, "values": {"refractive_index_at_long_wavelengths": 1.91, "electronic_permittivity": 3.65, "refractive_index_at_589_nm": 1.94, "refractive_index_at_589_nm_by_polarisation": {"across c": 1.9, "along c": 2.02}, "birefringence_at_long_wavelengths": 0.112, "birefringence_at_589_nm": 0.117, "abbe_number": 42, "onset_of_direct_absorption_at_1_per_μm_eV": 4.92, "onset_above_band_gap_eV": 0.64, "onset_of_direct_absorption_at_10_per_μm_eV": 5.88, "direct_absorption_at_589_nm_per_μm": 0, "efficiency_of_an_ideal_solar_cell_0.5_μm_thick_by_direct_absorption_percent": 0.0}, "ground_state": {"method": "r²SCAN+U", "program": "dft", "energy_above_hull_meV_per_atom": 0, "magnetic_order": "antiferromagnetic"}, "notes_on_the_results": {"notes": ["Every transition is moved up by 1.07 eV, which makes the least direct gap 4.30 eV, as in HSE06. That is also its band gap, to within 0.02 eV.", "The transition across r²SCAN+U's least direct gap is forbidden or nearly so: its Kane energy 2|p|²/m is under 0.01 eV. The first transition at that point whose mean Kane energy is 1 eV or more lies 1.82 eV higher.", "Direct absorption that is under 1 per μm, but can still matter in a thick piece, begins at the least direct gap of 4.30 eV.", "Some polarisation reaches 1 per μm at 4.80 eV, and at 5.21 eV all of them do, a spread of 0.41 eV. By axis, it is first reached at 4.84 eV across c and 5.17 eV along c. In between, the strongest absorption falls back to 1.3 per μm, at 5.20 eV.", "Up to 11 eV, the mean ε₂, smoothed, has peaks of 3.9 at 7.1 eV, 5.0 at 8.1 eV and 4.9 at 9.0 eV.", "The order of its spins splits polarisations that the given structure makes alike, so the spread of the onsets is unsure, and the birefringence may owe something to that order."]}, "run_times": {"this_property": ["HSE06 single point with band energies (24 atoms, 18 k-points, bands at 5 k-points, spin-polarised): 59 s on 16 vCPUs (AMD EPYC).", "r²SCAN+U single point with independent-particle optics, 2 runs (24 atoms, 128 k-points, spin-polarised): 1.7 min (1 k-point for the optics, 56 empty bands) and 37 min (85 empty bands) on 16 vCPUs (AMD EPYC).", "Together these used 10 vCPU-hours."]}}